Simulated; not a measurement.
{"property": "formation energy and charge levels of a defect in a 2D semiconductor or insulator", "host": "monolayer MoS₂ (2H) under 2% biaxial compression", "formula": "MoS2", "defect": "Fe on a site of Mo", "symbol": "Fe_Mo", "series": ["Atoms on a site of Mo, in monolayer MoS₂ under 2% biaxial compression, with what is put in changing", "Fe_Mo in monolayer MoS₂, with the biaxial strain changing"], "method": "Plane-wave PAW DFT in our DFT code, on a free-standing monolayer that repeats only in its plane, with no symmetry and no vibrations. r²SCAN+rVV10 made 87 rough relaxations in a cell of 48 sites at one k-point, from different sites, remade bonds, random moves and net spins, and from the lowest neutral shapes among 120 relaxations in a learned potential. The search had no starts from the learned potential PET-MAD. In 3,051 other cases its starts gave a neutral form over 0.1 eV (4% of a typical gap) below the other first starts' in 1.0%, and such a form of another defect in 2.4%. That test covered only neutral states. r²SCAN+rVV10 relaxed the lowest few at each charge in the main cell of 108 sites at Γ, and HSE06, which has no dispersion here, relaxed the lowest few of those, and each charge's shape at the next. r²SCAN+rVV10 also tried HSE06's lowest. rev-vdW-DF2 relaxed only r²SCAN+rVV10's lowest, or failing that HSE06's. Each of these three functionals has its own lattice, which is strained and held. Forces were brought under 0.025 eV/Å. The charges from −2 to +2 were tried. The screened hybrid is a single point on HSE06's structure. It is r²SCAN with a share of exact exchange that follows the sheet's calculated screening, from 6% at short range to 100% at long range. Spin–orbit coupling is only in the values that name it, which are single points with any moment along the normal. Each listed charge's lowest state in the main cell was tested by our DFT code's search for lower electronic states. A charged cell is corrected to a lone defect by our own form of the dielectric-slab correction (after Komsa and others, Phys. Rev. X 4, 031044), with r²SCAN+rVV10's static polarisabilities and the far atoms' potentials.", "lab_check_and_known_error": "This kind missed its lab check for levels, sites and ionisation energies, and passed it for the type of doping. The levels were measured by tunnelling in Mo and W dichalcogenides on substrates, while these sheets are free, and are themselves uncertain by 0.1 to 0.35 eV. With spin–orbit shifts added, HSE06's one-electron levels missed 21 measured depths by 0.30 eV on average (14% of the gap, against a mark of 10%), mostly by being shallower, and ordered 87% of clearly different pairs rightly. Its charge transition levels missed 12 by 0.29 eV (15%), the screened hybrid's by 0.27 (14%), and both ordered only 55% rightly. HSE06 had the measured type of doping in 24 of 26 cases, and the site, shape or spin in 10 of 14, some of them measured on thicker crystals, and two hosts' ionisation energies missed by 3% on average. Before doubtful measurements were set aside those were 25 of 29, 10 of 15 and, for three hosts, 6%. No formation energy was checked against a measurement. In r²SCAN+rVV10, and mostly in Mo and W dichalcogenides, a cell about twice as large moved formation energies and levels by 0.02 eV on average (under 1% of the mean energy or gap), though a shallow carrier's can move by 0.2. In that functional VASP repeated 49 formation energies to 0.02 eV on average (0.7% of their mean size), and 99 levels to under 0.01 eV (0.3% of the gap). In 59 cases from across this kind, a search with three times the starts found an HSE06 state that was over 0.1 eV lower (4% of a typical gap) at 10 of 195 charges, by up to 0.85 eV, though at none in a Mo or W dichalcogenide.", "definitions": "A defect counts as named while its guests stay near their sites and no other atom leaves its own by most of a bond. Other defects of the same atoms, such as swaps, weren't searched in full. Charge transition levels are thermodynamic, between the lowest shapes and spins found at each charge, and include the weakly screened energy of charging a sheet in vacuum. Of the band gaps, only the screened hybrid's and G₀W₀'s have that energy too, so a level just beyond another method's edge (a negative depth) can be inside a free sheet's gap. The screened hybrid's depths can be a few tenths of an eV too large, as its gap is mostly wider than G₀W₀'s and lacks spin–orbit coupling. A substrate or a dielectric would narrow the gap, and make donors and acceptors shallower. A carrier spreads over the cell if its mean weight on the outer half of the atoms is over 60% of that on all. A charge that is only such a carrier isn't counted, and a method that doesn't hold a charge has no value for its levels. A defect that is positive at mid-gap acts as a donor, and one that is negative as an acceptor, while a neutral one may still be a deep trap. There two charges are given where a level lies within 0.1 eV, and a neutral defect's spread carrier counts as given up. The screening length is 2π times the in-plane polarisability. One-electron levels are Kohn–Sham eigenvalues above that method's valence band, aligned by the far atoms with no charge correction. They're among the ten bands on either side of the last filled one, less those that spread over the cell. Without spin or spin–orbit coupling each holds two electrons. HSE06's solid reservoirs have r²SCAN+rVV10's cells, which are scaled to its own minimum unless they hold layers, chains or molecules. In a limit that is rich in one of the host's elements, the monolayer sets the other's, and no further compound is considered. A method in which the monolayer is unstable against its elements has no such limits. Heights count from the bent sheet, and nearest atoms are in Å from the defect's middle, with z along the normal. Moments are Hirshfeld's. A small v is a vacancy.", "notes": ["The functionals differ over magnetic metals, and HSE06 suits them least, so formation energies from metallic Fe are less sure, though the levels don't rest on that. In HSE06, r²SCAN+rVV10 and rev-vdW-DF2 that metal has 2.9, 2.6 and 2.1 μB, and a cohesion of 3.3, 4.9 and 5.0 eV an atom.", "Fe_Mo(+2) has opposed moments in HSE06, which favours them, so it may be a broken-symmetry stand-in for the true spin state. Its largest moment is 1.7 μB there, and 0.0 in r²SCAN+rVV10.", "Fe_Mo(+2) ended with other moments in the screened hybrid than it started with.", "Fe_Mo(+1) has opposed moments in HSE06, which favours them, so it may be a broken-symmetry stand-in for the true spin state. Its largest moment is 2.7 μB there, and 0.8 in r²SCAN+rVV10.", "Fe_Mo(0) has opposed moments in HSE06, which favours them, so it may be a broken-symmetry stand-in for the true spin state. Its largest moment is 3.4 μB there, and 1.3 in r²SCAN+rVV10.", "In the screened hybrid the charge +2 is stable over less than 0.15 eV, which is within the method's error.", "In HSE06 the charge -2 is stable over less than 0.15 eV, which is within the method's error."], "host_values": {"lattice_constants_Å": {"HSE06": [3.087], "r²SCAN+rVV10": [3.109], "rev-vdW-DF2": [3.107]}, "bonds_in_HSE06_Å": {"Mo–S": [2.37]}, "band_gap_eV": {"HSE06": 2.5, "r²SCAN+rVV10": 2.03, "rev-vdW-DF2": 1.81, "r²SCAN+rVV10 with spin–orbit coupling": 1.92}, "valence_band_from_the_vacuum_eV": {"HSE06": -6.28, "r²SCAN+rVV10": -6.1, "rev-vdW-DF2": -6.07, "r²SCAN+rVV10 with spin–orbit coupling": -6.03}, "static_screening_length_in_r²SCAN+rVV10_Å": 41.1, "formation_energy_eV_per_formula_unit": {"HSE06": -2.88, "r²SCAN+rVV10": -2.73, "rev-vdW-DF2": -2.64}}, "formation_energy_when_neutral_eV": {"from bcc Fe and bcc Mo": {"HSE06": 3.89, "r²SCAN+rVV10": 3.49, "rev-vdW-DF2": 2.93}, "on the two limits": "They are lower bounds, since a guest's own compounds with the host's elements may form first, which can raise them by several eV.", "Mo-rich, with Fe from bcc Fe": {"HSE06": 3.89, "r²SCAN+rVV10": 3.49, "rev-vdW-DF2": 2.93}, "S-rich, with Fe from bcc Fe": {"HSE06": 1.01, "r²SCAN+rVV10": 0.75, "rev-vdW-DF2": 0.3}}, "agreement_of_the_methods": "HSE06, r²SCAN+rVV10 and rev-vdW-DF2 agree on the sign of the formation energy from the elements, and span 0.96 eV, or 25% of the largest. HSE06, screened hybrid, r²SCAN+rVV10 and rev-vdW-DF2 agree on its charge at mid-gap. From the vacuum, the 4 functionals' (+2/+1) levels span 0.24 eV, or 10% of HSE06's gap. From the vacuum, the 4 functionals' (+1/0) levels span 0.38 eV, or 15% of HSE06's gap. From the vacuum, the 4 functionals' (0/-1) levels span 0.24 eV, or 10% of HSE06's gap. From the vacuum, the 4 functionals' (-1/-2) levels span 0.34 eV, or 14% of HSE06's gap.", "states": [{"charge": 2, "method": "HSE06", "net_spin_μB": 0, "structure": "One Fe lies on a site of Mo, with 6 S at 2.28 Å and 6 Mo at 3.09 Å.", "largest_moments_μB": ["Fe 1.74", "Mo -0.15", "Mo -0.15", "Mo -0.15", "Mo -0.15", "Mo -0.15", "Mo -0.15"], "Bader_charges_e": ["Fe +0.76"], "charge_correction_eV": 3.11, "nearest_atoms": ["Fe 0.00 0.00 0.00", "S 0.00 1.71 1.51", "S 0.00 1.71 -1.51", "S 1.48 -0.86 1.51", "S -1.48 -0.86 1.51", "S -1.48 -0.86 -1.51", "S 1.48 -0.86 -1.51", "Mo -1.55 2.67 0.00", "Mo 1.54 -2.68 0.00", "Mo 3.09 0.00 0.00", "Mo -1.54 -2.68 0.00", "Mo 1.55 2.67 0.00", "Mo -3.09 0.00 0.00"]}, {"charge": 1, "method": "HSE06", "net_spin_μB": 1, "structure": "One Fe lies 0.09 Å sideways from a site of Mo, with 6 S at 2.29 (×4) and 2.45 (×2) Å and 6 Mo at 3.04 (×2), 3.08 (×2) and 3.18 (×2) Å.", "largest_moments_μB": ["Fe 2.71", "Mo -0.24", "Mo -0.24", "Mo -0.24", "Mo -0.24", "Mo -0.22", "Mo -0.22"], "Bader_charges_e": ["Fe +0.94"], "charge_correction_eV": 0.77, "nearest_atoms": ["Fe 0.00 0.00 0.00", "S -0.05 1.70 1.54", "S -0.06 1.70 -1.54", "S 1.45 -0.90 -1.54", "S 1.45 -0.90 1.54", "S -1.64 -0.95 1.56", "S -1.64 -0.95 -1.56", "Mo 1.48 2.65 0.00", "Mo 3.04 -0.04 0.00", "Mo 1.47 -2.71 0.00", "Mo -1.61 2.63 0.00", "Mo -1.64 -2.72 0.00", "Mo -3.18 -0.06 0.00"], "next_states_found": [{"higher_by_eV": {"HSE06": 0.08}, "net_spin_μB": 1, "structure": "One Fe lies 0.10 Å sideways from a site of Mo, with 6 S at 2.26 (×2) and 2.28 (×4) Å and 6 Mo at 3.02 (×2), 3.07 (×2) and 3.20 (×2) Å. Its moments are opposed (a broken-symmetry state), so this isn't a true gap between multiplets."}, {"higher_by_eV": {"HSE06": 0.49}, "net_spin_μB": 3, "structure": "One Fe lies 0.22 Å sideways from a site of Mo, with 6 S at 2.26 (×2), 2.30 (×2) and 2.49 (×2) Å and 6 Mo at 2.91, 2.96, 3.02, 3.17, 3.27 and 3.36 Å."}]}, {"charge": 0, "method": "HSE06", "net_spin_μB": 2, "structure": "One Fe lies on a site of Mo, with 6 S at 2.40 Å and 6 Mo at 3.10 Å.", "largest_moments_μB": ["Fe 3.36", "Mo -0.28", "Mo -0.28", "Mo -0.28", "Mo -0.28", "Mo -0.28", "Mo -0.28"], "Bader_charges_e": ["Fe +1.09"], "nearest_atoms": ["Fe 0.00 0.00 0.00", "S 0.00 1.81 -1.57", "S 1.57 -0.91 1.57", "S 1.57 -0.91 -1.57", "S -1.57 -0.91 1.57", "S 0.00 1.81 1.57", "S -1.57 -0.91 -1.57", "Mo -1.57 -2.68 0.00", "Mo -1.54 2.70 0.00", "Mo 1.57 -2.68 0.00", "Mo 3.11 -0.02 0.00", "Mo 1.54 2.70 0.00", "Mo -3.10 -0.02 0.00"], "next_states_found": [{"higher_by_eV": {"HSE06": 0.22}, "net_spin_μB": 2, "structure": "One Fe lies 0.13 Å sideways from a site of Mo, with 6 S at 2.26 (×2), 2.32 (×2) and 2.44 (×2) Å and 6 Mo at 3.00 (×2), 3.05, 3.16 (×2) and 3.25 Å. Its moments are opposed (a broken-symmetry state), so this isn't a true gap between multiplets."}, {"higher_by_eV": {"HSE06": 0.31}, "net_spin_μB": 2, "structure": "One Fe lies 0.11 Å sideways from a site of Mo, with 6 S at 2.26 (×4) and 2.28 (×2) Å and 6 Mo at 3.00 (×2), 3.13 (×2) and 3.18 (×2) Å."}]}, {"charge": -1, "method": "HSE06", "net_spin_μB": 3, "structure": "One Fe lies 0.07 Å sideways from a site of Mo, with 6 S at 2.40 Å and 6 Mo at 3.06 (×2), 3.09 (×2) and 3.18 (×2) Å.", "largest_moments_μB": ["Fe 3.44", "Mo -0.29", "Mo -0.29", "Mo -0.24", "Mo -0.24", "S 0.08", "S 0.08"], "Bader_charges_e": ["Fe +1.13"], "charge_correction_eV": 0.81, "nearest_atoms": ["Fe 0.00 0.00 0.00", "S 0.07 1.82 1.56", "S 0.07 1.82 -1.56", "S 1.61 -0.85 -1.56", "S 1.62 -0.85 1.56", "S -1.55 -0.90 1.58", "S -1.56 -0.90 -1.58", "Mo -1.53 -2.65 0.00", "Mo -3.06 0.00 0.00", "Mo -1.45 2.73 0.00", "Mo 1.64 -2.62 0.00", "Mo 3.18 0.07 0.00", "Mo 1.65 2.72 0.00"], "next_states_found": [{"higher_by_eV": {"HSE06": 0.24}, "net_spin_μB": 3, "structure": "One Fe lies 0.17 Å sideways from a site of Mo, with 6 S at 2.27 (×4) and 2.46 (×2) Å and 6 Mo at 2.96 (×2), 3.13 (×2) and 3.24 (×2) Å."}, {"higher_by_eV": {"HSE06": 0.59}, "net_spin_μB": 1, "structure": "One Fe lies 0.22 Å sideways from a site of Mo, with 6 S at 2.22 (×2), 2.27 (×2) and 2.29 (×2) Å and 6 Mo at 2.89, 3.01 (×2), 3.16, 3.30 and 3.34 Å."}]}, {"charge": -2, "method": "HSE06", "net_spin_μB": 4, "structure": "One Fe lies 0.06 Å sideways from a site of Mo, with 6 S at 2.40 Å and 6 Mo at 3.06 (×2) and 3.15 (×4) Å.", "largest_moments_μB": ["Fe 3.54", "Mo -0.27", "Mo -0.26", "S 0.14", "S 0.14", "Mo 0.10", "Mo 0.10"], "Bader_charges_e": ["Fe +1.17"], "charge_correction_eV": 3.23, "nearest_atoms": ["Fe 0.00 0.00 0.00", "S 1.58 -0.91 1.56", "S 1.57 -0.91 -1.57", "S -1.53 -0.96 1.57", "S 0.06 1.81 -1.57", "S -1.54 -0.96 -1.57", "S 0.07 1.81 1.57", "Mo -3.06 -0.08 0.00", "Mo -1.46 2.69 0.00", "Mo 1.59 -2.72 0.00", "Mo 3.15 -0.01 0.00", "Mo 1.63 2.69 0.00", "Mo -1.52 -2.75 0.00"], "next_states_found": [{"higher_by_eV": {"HSE06": 0.44}, "net_spin_μB": 6, "structure": "One Fe lies 0.13 Å sideways from a site of Mo, with 6 S at 2.34 (×2) and 2.44 (×4) Å and 6 Mo at 3.01 (×2), 3.13 (×2) and 3.26 (×2) Å."}, {"higher_by_eV": {"HSE06": 0.77}, "net_spin_μB": 2, "structure": "One Fe lies 0.14 Å sideways from a site of Mo, with 6 S at 2.25 (×2), 2.31 (×2) and 2.50 (×2) Å and 6 Mo at 3.00, 3.03, 3.11, 3.13, 3.24 and 3.26 Å. Its moments are opposed (a broken-symmetry state), so this isn't a true gap between multiplets."}]}], "lowest_neutral_shapes_of_the_search": [{"method": "r²SCAN+rVV10, roughly, in the small cell", "above_the_lowest_eV": 0.0, "net_spin_μB": 2, "structure": "One Fe lies 0.12 Å sideways from a site of Mo, with 6 S at 2.26 (×4) and 2.29 (×2) Å and 6 Mo at 3.01 (×2), 3.15 (×2) and 3.21 (×2) Å."}, {"method": "r²SCAN+rVV10, roughly, in the small cell", "above_the_lowest_eV": 0.1, "net_spin_μB": 2, "structure": "One Fe lies 0.05 Å along the normal and 0.19 Å sideways from a site of Mo, with 6 S at 2.25 (×2), 2.27, 2.31, 2.38 and 2.56 Å and 6 Mo at 2.94, 3.01, 3.03, 3.19, 3.21 and 3.32 Å."}], "run_times": ["r²SCAN+rVV10 single point in our DFT code (48 atoms): 12 s on 4 vCPUs (AMD EPYC).", "r²SCAN+rVV10 rough relaxations of the search, up to eight in turn, in our DFT code, 21 runs (48 atoms): 46 to 1,287 s each on 4 vCPUs (AMD EPYC 9755).", "relaxations with a learned potential, and not DFT (48 atoms): 8 s on one shared H100.", "r²SCAN+rVV10 single point in our DFT code, 7 runs (108 atoms): 58 to 168 s each on 16 vCPUs (AMD EPYC, AMD EPYC 9755, Intel Xeon, Intel Xeon 6975P-C).", "r²SCAN+rVV10 relaxation in our DFT code, 21 runs (108 atoms): 76 to 816 s each on 16 vCPUs (AMD EPYC 9755).", "HSE06 single point in our DFT code (108 atoms): 11 s on one H200.", "HSE06 relaxation in our DFT code, 22 runs (108 atoms): 13 to 32 s each on one H100.", "HSE06 search for a lower electronic state in our DFT code, 10 runs (108 atoms): 36 to 89 s each on one H100.", "r²SCAN+rVV10 search for a lower electronic state in our DFT code, 6 runs (108 atoms): 383 to 1,076 s each on 16 vCPUs (AMD EPYC 9755, Intel Xeon 6975P-C).", "screened hybrid single point in our DFT code (108 atoms): 1,983 s on 16 vCPUs (Intel Xeon).", "screened hybrid single point with a search for a lower electronic state in our DFT code, 5 runs (108 atoms): 84 to 109 s each on one H100.", "rev-vdW-DF2 single point in our DFT code (108 atoms): 20 s on 16 vCPUs (AMD EPYC).", "rev-vdW-DF2 relaxation with a search for a lower electronic state in our DFT code, 5 runs (108 atoms): 85 to 355 s each on 16 vCPUs (AMD EPYC 9755, Intel Xeon 6975P-C).", "r²SCAN+rVV10 spin–orbit single point in our DFT code (108 atoms): 14 s on one H100.", "r²SCAN+rVV10 spin–orbit single point with a search for a lower electronic state in our DFT code, 5 runs (108 atoms): 18 to 59 s each on one H100."]}